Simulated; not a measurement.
{"formula": "CaGeF6", "space_group": "P312", "property": "refractive index and optical absorption", "method": {"name": "r²SCAN by independent particles, moved to HSE06's gap, without excitons, local fields, phonons or spin–orbit coupling", "program": "dft", "known_error": "In our tests on 54 crystals with direct gaps over 1.2 eV, it missed the refractive index measured below the gap by 3% on average, while Abbe numbers were about a quarter too high, and absorption near the edge was often only half the measured."}, "notes": ["The onsets rest on HSE06's gap, which is too narrow in such halides, and leave out excitons, which lower a real edge and so take back part of that error. In our tests on five, that gap lay from 1.5 eV under the measured edge of absorption to 0.3 above it.", "The remaining notes are on the crystal's structure and ground state.", "The gap of a halide in r²SCAN is typically 25 to 35% too narrow, by our tests."], "caution": "The crystal's structure or ground state is in some doubt; see the notes after the results.", "values": {"refractive_index_at_long_wavelengths": 1.41, "electronic_permittivity": 1.99, "refractive_index_at_589_nm": 1.42, "refractive_index_at_589_nm_by_polarisation": {"across c": 1.41, "along c": 1.42}, "birefringence_at_long_wavelengths": 0.007, "birefringence_at_589_nm": 0.007, "abbe_number": 110, "onset_of_direct_absorption_at_1_per_μm_eV": 9.19, "onset_above_band_gap_eV": 0.27, "onset_of_direct_absorption_at_10_per_μm_eV": 9.59, "direct_absorption_at_589_nm_per_μm": 0, "efficiency_of_an_ideal_solar_cell_0.5_μm_thick_by_direct_absorption_percent": 0.0}, "structure": {"cell": {"a": 5.081, "c": 4.849}, "sites": [["Ca", "1a", 0, 0, 0], ["Ge", "1d", "1/3", "2/3", 0.5], ["F", "6l", 0.0474, 0.3768, 0.2833]], "relaxed_in": "r²SCAN", "starting_structure": "a calculated one from the Alexandria database"}, "ground_state": {"method": "r²SCAN", "program": "dft", "energy_above_hull_meV_per_atom": 7, "magnetic_order": "none"}, "notes_on_the_results": {"notes": ["Every transition is moved up by 1.51 eV, which makes the least direct gap 8.96 eV, as in HSE06. The band gap in HSE06 is 8.92 eV, and without phonons nothing is absorbed between the two.", "The transition across r²SCAN's least direct gap, at Γ, is weak: its Kane energy 2|p|²/m is 0.06 eV, as a mean over polarisations (0.08 across c and 0.00 along c). That is summed over the 2 transitions within about 0.03 eV of the lowest. The first transition at that point whose mean Kane energy is 1 eV or more lies 0.25 eV higher.", "The polarisations' onsets lie close together: their spread, from where one reaches 1 per μm to where all do, is 0.03 eV.", "Up to 16 eV, the mean ε₂, smoothed by 0.1 eV, has 5 peaks, of which the lowest in energy and the most prominent are 1.2 at 10.9 eV, 1.7 at 12.8 eV, 4.0 at 13.6 eV and 1.7 at 14.9 eV.", "The remaining notes are on the crystal's structure and ground state.", "The crystal lies 7 meV per atom above another structure of this formula, one built by analogy with a form of CaSnF₆, in space group R-3."]}, "run_times": {"this_property": ["HSE06 single point with band energies (8 atoms, 4×4×4 k-mesh, bands at 1 k-point): 9 s on 16 vCPUs (AMD EPYC).", "r²SCAN single point with independent-particle optics (8 atoms, 150 k-points, 66 bands, k·p interpolation between the k-points): 28 s on 4 vCPUs (Intel Xeon).", "r²SCAN single point with independent-particle optics (8 atoms, 150 k-points, 1 k-point for the optics, 24 empty bands): 11 s on 4 vCPUs (Intel Xeon).", "Together these used 5.0 vCPU-minutes."]}}